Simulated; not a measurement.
{"formula": "SrAl2O4", "space_group": "P2_1", "property": "a calculation that gave no result", "of": {"calculation": "a search for hops in a learned potential", "settings": {"ion": "Sr", "by": "interstitial"}}, "method": {"name": "a search for hops in a learned potential, for the crystal as relaxed in r²SCAN", "program": "UPET 0.3.1, and the DFT code"}, "notes": ["The remaining notes are on the crystal's structure and ground state.", "The gap in r²SCAN is typically 20 to 30% too narrow, by our tests."], "structure": {"cell": {"a": 5.164, "b": 8.808, "c": 8.445, "beta": 93.5}, "sites": [["Sr", "2a", 0.199, 0, 0.0303], ["Sr", "2a", 0.2516, 0.9929, 0.4898], ["Al", "2a", 0.2, 0.323, 0.32], ["Al", "2a", 0.2222, 0.3247, 0.7082], ["Al", "2a", 0.2713, 0.6547, 0.2], ["Al", "2a", 0.2883, 0.662, 0.8099], ["O", "2a", 0.0623, 0.1985, 0.8287], ["O", "2a", 0.0979, 0.8276, 0.7941], ["O", "2a", 0.1016, 0.5093, 0.7322], ["O", "2a", 0.1181, 0.275, 0.5131], ["O", "2a", 0.3439, 0.5027, 0.3282], ["O", "2a", 0.3541, 0.6064, 0.0082], ["O", "2a", 0.4083, 0.1769, 0.2687], ["O", "2a", 0.4369, 0.8218, 0.2639]], "relaxed_in": "r²SCAN", "starting_structure": "a measured one from the Crystallography Open Database"}, "ground_state": {"method": "r²SCAN", "program": "dft", "energy_above_hull_meV_per_atom": 0, "magnetic_order": "none"}, "notes_on_the_results": {"notes": ["No barrier is given for interstitial Sr in all three directions, since the search in the learned potential failed to reach the saddle of a hop that may decide the barrier, and a second search, in PET-OMat, gave no sound path either. So DFT had no sound path to calculate. The search ran in the learned potential PET-MAD, in a supercell of 56 atoms that repeats every 9.6 Å, with the crystal's lattice held. The interstitial and its saddles were then relaxed again in a cell of 280 atoms (16.3 Å), whose energies are given. The potential has no notion of charge. The interstitial can rest in several forms. Form A is at (0.31, 0.34, 0.02), with 7 O at 2.43 to 2.80 Å and 5 Al at 2.82 to 3.29 Å. Form B, which is 0.21 eV higher, is at (0.69, 0.17, 0.48), with 6 O at 2.35 to 2.67 Å, 3 Al at 2.81 to 3.12 Å and 3 Sr at 3.11 to 3.49 Å. Energies are counted from the interstitial's lowest form. The interstitial's lowest hops are one from form B to form B, in which 2 atoms move together, by 2.92 and 2.71 Å, with its saddle at 1.31 eV; one from form A to form A, in which 2 atoms move together, by 2.99 and 2.98 Å, at 1.40 eV; one from form B to form B, in which 2 atoms move together, by 3.29 and 2.92 Å, at 1.50 eV; one from form A to form A, in which 2 atoms move together, by 3.01 and 2.98 Å, at 1.52 eV; one from form B to form B, in which 2 atoms move together, by 3.29 and 2.71 Å, at 1.61 eV. Of 41 candidate hops, 32 were followed to a saddle, and 16 of those proved to be several hops in a row. The search dropped 1 of the 41 beforehand, for lying over about 5 eV halfway or for sliding to another resting place. As the potential relaxes them, without DFT, the hops that it followed to a saddle cross the crystal in all three directions at 2.36 eV, which is at best an upper limit. That figure doesn't count as a value. Halfway along, and roughly relaxed by the potential in the smaller cell, 4 hops whose saddles weren't reached lie at 0.53 eV, 0.66 eV, 1.02 eV and 2.30 eV. The search broke down there, so that is no result. Their bands had their highest images at 38.71 eV, 2.68 eV, 6.85 eV and 5.86 eV when given up, which is no result either. The search was then repeated with PET-OMat as the potential. As the potential relaxes them, without DFT, the hops that it followed to a saddle cross the crystal in all three directions at 2.35 eV, which is at best an upper limit. That figure doesn't count as a value. Halfway along, and roughly relaxed by the potential in the smaller cell, one hop whose saddle wasn't reached lies at 1.95 eV. The search broke down there, so that is no result. Its band had its highest image at 4.32 eV when given up, which is no result either. Every barrier, place, length and energy here, but the perfect crystal's, comes from structures that the learned potential relaxed and DFT didn't. The potential's own figures are also in doubt, since the interstitial's forms shift against each other by 0.22 eV between supercells of 56 and 280 atoms. Fixed settings of the search for hops, unless a run says otherwise: BFGS relaxes the defect's forms to 0.015 eV/Å or for 150 steps, whichever comes first. Each hop is first relaxed halfway along, in up to 5 of the roomiest ways past the atoms in between. Only hops that may bear on a barrier, and a few more, get a band, by one of those ways. Another way gets one only if its middle lies below that band's top, so a lower way can be missed. A band starts with 5 to 9 images between its ends, and has springs of 1 eV/Å² and the improved tangent. FIRE moves it to 0.3 eV/Å or for 25 steps, and then, with its top image climbing and looser limits for the others, to 0.04 eV/Å or for 80 steps. A band that passes a resting place is split there. A top image that hasn't settled is then moved on its own, by BFGS. A hop is given up if its ends relax to other places, if over 0.12 eV/Å is left on its top image, or if an atom jumps over 2.2 Å between images. In a larger cell BFGS relaxes each form and saddle to 0.01 eV/Å or for 110 steps, with a saddle kept from moving along its unstable mode, or along its band if none is found. It counts as lost there if its fastest atom's distance to one of its 4 nearest neighbours changes by over 0.3 Å. Any band still running 120 minutes into the search is stopped, and so is any relaxation at 180 minutes. Fixed settings of the denser bands in PET-MAD: up to 12 hops that still have no saddle, and may decide the easiest path or the barrier that was asked for, get such bands from two starts, and keep the lower. Those have 7 to 35 images between their ends, whatever number the run has set, and springs of 5 eV/Å². FIRE moves them whole for up to 250 steps, and only then do their top images climb, by BFGS. They are given up 220 minutes into the search, and in this potential the search's other two limits on time are 180 minutes longer than usual. Within one search, any second potential only recalculates the energies, with no atom moved, and its figures aren't given here."]}, "run_times": {"this_calculation": ["The learned potential PET-MAD, relaxations and nudged elastic bands for an interstitial's hops, then single points of the smaller cell in PET-OMat (57 atoms, at least 32 paths, minima and saddles relaxed again with 281 atoms): 5.2 h on 16 vCPUs (AMD EPYC).", "The learned potential PET-OMat, relaxations and nudged elastic bands for an interstitial's hops, then single points of the smaller cell in PET-MAD (57 atoms, at least 26 paths, minima and saddles relaxed again with 281 atoms): 4.3 h on 16 vCPUs (AMD EPYC).", "Together these used 153 vCPU-hours."]}}